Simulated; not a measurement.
{"formula": "WSe6AtCl6", "space_group": "P-1", "property": "electric field gradients and quadrupole couplings", "method": {"name": "r²SCAN+rVV10", "program": "dft", "known_error": "In our tests on 74 crystals, none a known magnet or with a U, 83 quadrupole couplings lay typically 10% from the measured ones, but small ones can be far off, and in four salts with nearly degenerate d orbitals Fe's Mössbauer splittings were mostly 1.6 to 3 times too large."}, "notes": ["The gradients are for atoms at rest. Vzz is the tensor's principal value of largest size. A coupling is the size of eQVzz/h, for the isotope's tabulated quadrupole moment Q (Stone, IAEA, INDC(NDS)-0833, 2021). A site's number counts its element's sites in the structure's order.", "Spin–orbit coupling is left out, which can move the gradients at and beside W and At. In our tests it moved some heavy elements' by next to nothing, and Bi's in Bi₂Se₃ by over half.", "We haven't compared a gradient at W and At with measurement, so the known error doesn't cover it.", "The gradients are those of the magnetic state, whose order, uneven filling of the orbitals or slight distortion can give a site a gradient or an asymmetry that the structure's symmetry forbids. Where it makes a site's atoms differ, the largest is given. An NQR line leaves out the hyperfine field of that order, which would split it.", "The remaining notes are on the crystal's structure and ground state.", "Nearly all the compounds of At from which the hull is built are copies of like elements' compounds, so a missing competing phase is likelier than usual.", "Spin–orbit coupling, left out unless a result names it, is strong in At. In our r²SCAN tests it raised four astatides' formation energies by 0.2 eV per At atom, lowered KAtF₄'s by as much, and narrowed the astatides' gaps by up to 0.9 eV.", "Without a U, the gap in r²SCAN+rVV10 of a compound with moments on an open d shell can be several times too narrow.", "The magnetic orders were compared without spin–orbit coupling, which is strong on W, and can change which is lowest.", "r²SCAN+rVV10 can choose the wrong magnetic order, or give one to a crystal that really has none."], "caution": "The crystal's structure or ground state is in some doubt; see the notes after the results.", "values": {"sites": {"W": {"Vzz_1e21_V_per_m2": 27.5, "asymmetry": 0.19}, "Se1": {"Vzz_1e21_V_per_m2": -33.2, "asymmetry": 0.2}, "Se2": {"Vzz_1e21_V_per_m2": -66.6, "asymmetry": 0.26}, "Se3": {"Vzz_1e21_V_per_m2": -62.2, "asymmetry": 0.37}, "At": {"Vzz_1e21_V_per_m2": 318, "asymmetry": 0.01}, "Cl1": {"Vzz_1e21_V_per_m2": 10.5, "asymmetry": 0.52, "Vzz_axis": "towards a neighbouring W", "isotope": "35Cl", "quadrupole_coupling_size_MHz": 20.8, "highest_NQR_line_MHz": 10.8}, "Cl2": {"Vzz_1e21_V_per_m2": 10.2, "asymmetry": 0.23, "Vzz_axis": "towards a neighbouring W", "isotope": "35Cl", "quadrupole_coupling_size_MHz": 20.2, "highest_NQR_line_MHz": 10.2}, "Cl3": {"Vzz_1e21_V_per_m2": 10.5, "asymmetry": 0.27, "Vzz_axis": "towards a neighbouring W", "isotope": "35Cl", "quadrupole_coupling_size_MHz": 20.8, "highest_NQR_line_MHz": 10.5}}}, "structure": {"cell": {"a": 6.729, "b": 7.36, "c": 7.989, "alpha": 92.31, "beta": 98.04, "gamma": 95.32}, "sites": [["W", "1a", 0, 0, 0], ["Se", "2i", 0.3577, 0.7249, 0.6244], ["Se", "2i", 0.4346, 0.4835, 0.2264], ["Se", "2i", 0.4746, 0.243, 0.6218], ["At", "1g", 0, 0.5, 0.5], ["Cl", "2i", 0.0831, 0.0121, 0.2937], ["Cl", "2i", 0.1246, 0.7169, 0.9825], ["Cl", "2i", 0.3185, 0.1429, 0.9738]], "relaxed_in": "r²SCAN+rVV10", "starting_structure": "a guess, made by putting other elements into another crystal's structure, with its cell estimated from like compounds, by learned potentials and a fit to DFT's volumes"}, "ground_state": {"method": "r²SCAN+rVV10", "program": "dft", "energy_above_hull_meV_per_atom": 3, "magnetic_order": "antiferromagnetic", "kind_of_order_is_decided_in_this_method": false}, "notes_on_the_results": {"notes": ["By Löwdin's projections, Cl1's p orbital along the axis of Vzz holds 1.67 electrons, and the two across it 1.85 each on average; Cl2's p orbital along the axis of Vzz holds 1.67 electrons, and the two across it 1.84 each on average; Cl3's p orbital along the axis of Vzz holds 1.67 electrons, and the two across it 1.85 each on average. These counts move charge from anions to cations, so they compare only between sites with like neighbours, and to about 0.03 electron. In our tests an imbalance of under 0.2 electron followed the gradient poorly.", "The remaining notes are on the crystal's structure and ground state.", "The magnetic order is undecided, since the lowest states are too close to rank with confidence.", "The gap depends on the order: in r²SCAN+rVV10 and on the same k-points, another state, with a net moment of 1.0 μB per formula unit, has a gap that is 0.08 eV narrower.", "The ground state's band edges weren't searched for again with spin–orbit coupling, so its gap with that may be too wide."]}, "run_times": {"this_property": ["r²SCAN+rVV10 single point with electric field gradients (28 atoms, 60 k-points, spin-polarised): 3.9 min on 16 vCPUs (Intel Xeon).", "r²SCAN+rVV10 single point (28 atoms, 60 k-points, spin-polarised): 4.9 min on 16 vCPUs (Intel Xeon).", "Together these used 2.3 vCPU-hours."]}}